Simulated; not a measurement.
{"formula": "Zn2MnWO6", "space_group": "P2_1/c", "property": "Bader charges", "method": {"name": "r²SCAN+U (U = 1.7 eV on Mn and 3 eV on W), with Bader's analysis of the density", "program": "our DFT code", "known_error": "In our tests on over 100 crystals, our DFT code's and VASP's mean charges of an element differed by 0.01 e in the median, and by about 0.3 e at most, in perchlorates, where our DFT code's match a calculation with all the electrons."}, "notes": ["A Bader charge is not an oxidation state: in a salt it's usually smaller, and in an alloy it also counts how the atoms share the space.", "Our own script averages the atoms' charges, and gives any maximum of the density on a bond between two like atoms of a non-metal or metalloid to those atoms.", "The values leave out spin–orbit coupling.", "The remaining notes are on the crystal's structure and ground state.", "In our tests on oxides of divalent Mn or Ni, the gap in r²SCAN with a U was mostly too narrow, by up to 1.8 eV.", "With spin–orbit coupling a gap in r²SCAN+U is usually too narrow, so it needn't be nearer the real one than the gap without.", "r²SCAN+U can choose the wrong magnetic order, or give one to a crystal that really has none."], "caution": "The crystal's structure or ground state is in some doubt; see the notes after the results.", "values": {"mean_charges_e": {"Zn": 1.37, "Mn": 1.59, "W": 3.2, "O": -1.26}, "mean_basin_volumes_Å3": {"Zn": 9.4, "Mn": 9.8, "W": 8.5, "O": 11.8}}, "structure": {"cell": {"a": 5.244, "b": 5.235, "c": 9.324, "beta": 122.7}, "sites": [["Zn", "4e", 0.2231, 0.0249, 0.7384], ["Mn", "2a", 0, 0, 0], ["W", "2d", 0.5, 0, 0.5], ["O", "4e", 0.1541, 0.1044, 0.2729], ["O", "4e", 0.234, 0.6607, 0.0524], ["O", "4e", 0.4469, 0.191, 0.0881]], "relaxed_in": "r²SCAN+U (U = 1.7 eV on Mn and 3 eV on W)", "starting_structure": "a calculated one from the Alexandria database"}, "ground_state": {"method": "r²SCAN+U", "program": "our DFT code", "energy_above_hull_meV_per_atom": 101, "magnetic_order": "antiferromagnetic"}, "notes_on_the_results": {"notes": ["The remaining notes are on the crystal's structure and ground state.", "Another structure of this formula, one from the Materials Project in space group R3, lies 32 meV per atom below the crystal.", "The ground state's band edges weren't searched for again with spin–orbit coupling, so its gap with that may be too wide."]}, "run_times": {"this_property": ["Our DFT code, r²SCAN+U single point with Bader charges (40 atoms, 96 k-points, spin-polarised): 63 s on 16 vCPUs (AMD EPYC)."]}}